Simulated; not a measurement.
{"material": "GaN with Zn on 6.25% of the cation sites and compensating vacancies on 2.08% of the N sites, stress-free", "series": ["Wurtzites with 3 Zn on cation sites and 1 anion vacancy, in a cell of 48 formula units, stress-free: the host changes", "GaN with 3 X on cation sites and 1 anion vacancy, in a cell of 48 formula units, stress-free: the element X changes", "GaN with 3n Zn on cation sites and n anion vacancies, in a cell of 48 formula units, stress-free: the number n changes"], "method": "Plane-wave PAW DFT in our DFT code, with static nuclei, in a neutral periodic cell of 48 formula units, Ga45Zn3N47. Structures were searched with the learned potential PET-MAD, which also proposed the steps, and relaxed on r²SCAN+rVV10's forces at the k-point (¼, ¼, ¼). Values in r²SCAN, PBEsol and LDA are each relaxed again in that functional, on its own lattice, and HSE06's are single points on the r²SCAN+rVV10 structures. Energies, gaps and charges are taken on four k-points that include Γ, after a search for lower electronic states, which also tries spin in the main method, and in the others if the gap is narrow. A gap is between the last filled and the first empty level there, a defect's included. The smooth cutoff is centred at 570 eV, or 510 eV in HSE06. The cell's size and c/a are free, and it keeps its hexagonal shape. The cations are in one fixed quasi-random arrangement. Coordinations are Hoppe's effective ones, with their weighted bond lengths. The dopants' and vacancies' sites aren't searched again in the reversed state, so it can differ in energy. Uniform reversal is a climbing elastic band on which the columns of atoms along c are held in step. The atoms are otherwise free. A barrier is its top over the starting state. That top wasn't tested for a second unstable direction, so a lower way may lie beside it. The polarisation is half the charge that a reversal moves along c, by Berry phases. Those phases, and the images' and the reversed state's energies, are at (¼, ¼, ¼). The steepest slope is the field along c at which the band's own path would run downhill throughout. Nothing is relaxed in a field, so it only estimates the intrinsic coercive field. Real films switch by nuclei and moving walls, at lower fields. The free path holds no atoms, and its barrier depends on the cell's size. It was searched with PET-MAD, on which its way between the saddles rests. The other methods have only the saddle that is highest in the main one.", "known_errors": ["The checks against measurements give mean differences, for r²SCAN+rVV10 unless another method is named. Our marks were set beforehand. A value's is in brackets, and changes between compositions or stresses have to be within 50% of their size, with 80% going the right way.", "The polarisation, against the remanent one of AlScN, AlBN, AlYN, AlGdN, GaScN and ZnMgO films: 7% off on 15 values (mark 10%); the changes are 37% off; 6 of 6 go the right way. This met our marks.", "The steepest slope of a uniform reversal's energy against its polarisation, in stress-free cells, against alloy films' coercive fields: 4.0 times as large on 9 values (mark 50%). This missed our marks. In clamped AlScN it's 6 times. Films switch by nuclei and moving walls.", "That slope's relative changes, against those of coercive fields: the changes are 39% off; 12 of 14 go the right way. This met our marks.", "Barriers have no measured values. Other dopants weren't checked, nor the effects of vacancies.", "VASP's r²SCAN+rVV10 differs by 1% on 6 barriers (of 228 meV per formula unit on average).", "In undoped crystals, on 24 barriers (of 409 meV per formula unit on average), the differences from the RPA are 3% for r²SCAN+rVV10, 4% for r²SCAN, 8% for PBEsol, 4% for LDA and 2% for HSE06.", "The free path is searched twice, the second time harder, and the lower sound one is kept. ", "Our DFT code warns that the Berry phases' mesh is coarse, but 2×2×4 k-points changed 7 polarisations by 0.2% at most.", "Another quasi-random arrangement of the dopants changed 12 uniform barriers by 4% on average, and 19 meV per formula unit at most."], "starting_state": {"r²SCAN+rVV10": {"a_A": 3.189, "c_A": 5.188, "c_over_a": 1.627, "mean_u": 0.3761, "least_and_most_buckling_of_a_column_A": [0.48, 0.71], "volume_per_cation_site_A3": 22.85, "by_element": {"Ga": {"coordination": 3.9, "bond_A": 1.94, "bader_charge_e": 1.66}, "Zn": {"coordination": 3.6, "bond_A": 1.993, "bader_charge_e": 1.08}, "N": {"coordination": 4.0, "bond_A": 1.943, "bader_charge_e": -1.66}}}, "gap_eV": {"r²SCAN+rVV10": 1.1, "HSE06": 1.86}}, "uniform_reversal": {"by the layered hexagonal structure": {"motion": "Each buckled layer flattens, and buckles the other way.", "barrier_meV_per_formula_unit": {"r²SCAN+rVV10": 441.5, "r²SCAN": 448.4, "PBEsol": 421.2, "LDA": 438.1, "HSE06": 444.6}, "polarisation_uC_per_cm2": {"r²SCAN+rVV10": 130.8, "r²SCAN": 130.1, "PBEsol": 130.4, "LDA": 133.2}, "steepest_slope_as_a_field_there_and_back_MV_per_cm": {"r²SCAN+rVV10": [41.6, 41.8], "r²SCAN": [41.8, 41.8], "PBEsol": [40.0, 40.2], "LDA": [41.8, 42.1]}, "reversed_state's_energy_meV_per_formula_unit": {"r²SCAN+rVV10": 11.3, "r²SCAN": 10.8, "PBEsol": 10.6, "LDA": 11.2}, "r²SCAN+rVV10": {"anions'_mean_travel_against_the_cations_A": 1.279, "effective_charge_of_an_anion_over_that_travel_e": -2.98, "images": {"charge_switched_uC_per_cm2": [0.0, 6.0, 15.9, 32.1, 58.0, 92.8, 133.2, 170.4, 203.6, 229.2, 245.5, 255.5, 261.5], "energy_meV_per_formula_unit": [0.0, 21.9, 80.5, 168.1, 282.3, 393.6, 442.0, 400.0, 296.0, 182.4, 93.1, 33.6, 11.3], "largest_force_left_eV_per_A": 0.07}}, "top": {"r²SCAN+rVV10": {"a_A": 3.322, "c_A": 4.664, "c_over_a": 1.404, "mean_u": 0.5008, "least_and_most_buckling_of_a_column_A": [-0.01, 0.09], "volume_per_cation_site_A3": 22.28, "by_element": {"Ga": {"coordination": 3.6, "bond_A": 1.946, "bader_charge_e": 1.69}, "Zn": {"coordination": 3.4, "bond_A": 1.99, "bader_charge_e": 1.12}, "N": {"coordination": 3.7, "bond_A": 1.947, "bader_charge_e": -1.69}}}, "gap_eV": {"r²SCAN+rVV10": 0.92, "HSE06": 1.62}}}}, "lowest_free_path_found": {"search": "PET-MAD relaxed 10 paths, towards 1 reversed state. The one that was kept, by its r²SCAN+rVV10 top, began as the route by the layered hexagonal structure, taken by single columns. It has 22 high summits in PET-MAD, of which r²SCAN+rVV10 refined 1.", "barrier_meV_per_formula_unit": {"r²SCAN+rVV10": 110.1, "r²SCAN": 103.9, "PBEsol": 103.0, "LDA": 110.6, "HSE06": 99.8}, "r²SCAN+rVV10": {"barrier_eV_per_cell": 5.28, "barrier_over_the_lowest_uniform_one": 0.25, "columns_at_the_top": {"under a fifth of the way": 13, "on their way": 1, "over four fifths of the way": 10}}, "top": {"r²SCAN+rVV10": {"a_A": 3.202, "c_A": 5.275, "c_over_a": 1.647, "mean_u": 0.4852, "least_and_most_buckling_of_a_column_A": [-0.75, 0.74], "volume_per_cation_site_A3": 23.42, "by_element": {"Ga": {"coordination": 3.9, "bond_A": 1.936, "bader_charge_e": 1.66}, "Zn": {"coordination": 3.6, "bond_A": 1.996, "bader_charge_e": 1.1}, "N": {"coordination": 3.9, "bond_A": 1.939, "bader_charge_e": -1.66}}}, "gap_eV": {"r²SCAN+rVV10": 1.13, "HSE06": 1.91}}}, "changes": {"from": "GaN, stress-free", "the barrier to uniform reversal by the layered hexagonal structure, in meV per formula unit": {"r²SCAN+rVV10": -48.7, "r²SCAN": -47.0, "PBEsol": -46.9, "LDA": -48.9, "HSE06": -45.1, "methods_agree_on_the_sign": "yes"}, "the barrier on the lowest free path found, in meV per formula unit": {"r²SCAN+rVV10": -16.1, "r²SCAN": -16.1, "PBEsol": -15.5, "LDA": -16.0, "HSE06": -16.6, "methods_agree_on_the_sign": "yes"}, "the polarisation that reverses by the layered hexagonal structure, in μC/cm²": {"r²SCAN+rVV10": -3.4, "r²SCAN": -3.4, "PBEsol": -3.3, "LDA": -3.4, "methods_agree_on_the_sign": "yes"}}, "r²SCAN+rVV10_structure_at_the_top_by_the_layered_hexagonal_structure": {"cell_A": [[9.965, 0.0, 0.0], [0.0, 11.507, 0.0], [0.0, 0.0, 9.328]], "fractional_positions": {"Ga": "0.0004 0.9990 0.9698; 0.1687 0.2495 0.9688; 0.0013 0.1677 0.2131; 0.1680 0.4168 0.2131; 0.0055 0.0037 0.4680; 0.1676 0.2517 0.4696; 0.0005 0.1674 0.7247; 0.1663 0.4160 0.7254; 0.9976 0.5000 0.9684; 0.1661 0.7511 0.9685; 0.0004 0.6650 0.2232; 0.1678 0.9166 0.2174; 0.0031 0.4963 0.4693; 0.1650 0.7496 0.4692; 0.9995 0.6652 0.7145; 0.1673 0.9171 0.7203; 0.3344 0.9997 0.9694; 0.4993 0.2509 0.9621; 0.3343 0.1661 0.2218; 0.4977 0.4152 0.2252; 0.4976 0.2473 0.4765; 0.3333 0.1644 0.7168; 0.3360 0.5002 0.9619; 0.4987 0.7514 0.9732; 0.3314 0.6641 0.2227; 0.4988 0.9197 0.2307; 0.3315 0.4970 0.4775; 0.4791 0.7607 0.4647; 0.3317 0.6662 0.7157; 0.4999 0.9187 0.7072; 0.6658 0.9974 0.9692; 0.8320 0.2505 0.9688; 0.6649 0.1678 0.2130; 0.8340 0.4159 0.2258; 0.6677 0.0049 0.4688; 0.8365 0.2437 0.4686; 0.6668 0.1662 0.7249; 0.8343 0.4169 0.7107; 0.6652 0.4982 0.9688; 0.8339 0.7508 0.9733; 0.8337 0.9199 0.2250; 0.6663 0.4780 0.4666; 0.8546 0.7625 0.4648; 0.6670 0.6679 0.7322; 0.8336 0.9191 0.7127", "Zn": "0.3277 0.0026 0.4686; 0.5013 0.4172 0.7143; 0.6660 0.6666 0.2103", "N": "0.0003 0.0010 0.2155; 0.1672 0.2505 0.2180; 0.0033 0.1670 0.4701; 0.1665 0.4165 0.4702; 0.0002 0.0003 0.7241; 0.1665 0.2500 0.7222; 0.9996 0.1670 0.9695; 0.1659 0.4178 0.9701; 0.9995 0.4995 0.2150; 0.1660 0.7483 0.2137; 0.0047 0.6615 0.4718; 0.1618 0.9122 0.4675; 0.9995 0.4998 0.7246; 0.1647 0.7502 0.7259; 0.9949 0.6681 0.9679; 0.1651 0.9160 0.9720; 0.3338 0.9999 0.2036; 0.4998 0.2484 0.2172; 0.3313 0.1703 0.4720; 0.4927 0.4118 0.4576; 0.3337 0.9975 0.7362; 0.5009 0.2462 0.7233; 0.3338 0.1680 0.9685; 0.5040 0.4190 0.9840; 0.3320 0.5008 0.2155; 0.4977 0.7502 0.2491; 0.3258 0.6633 0.4738; 0.5035 0.9229 0.4712; 0.3296 0.5018 0.7259; 0.5046 0.7475 0.6892; 0.3372 0.6690 0.9664; 0.5025 0.9115 0.9687; 0.6669 0.0003 0.2169; 0.8336 0.2499 0.2145; 0.6674 0.1689 0.4696; 0.8414 0.4086 0.4707; 0.6676 0.9994 0.7230; 0.8331 0.2506 0.7247; 0.6666 0.1648 0.9700; 0.8281 0.4191 0.9679; 0.6688 0.5007 0.2525; 0.8342 0.7516 0.2504; 0.8363 0.9266 0.4707; 0.6725 0.5090 0.6836; 0.8290 0.7497 0.6881; 0.6667 0.6663 0.9613; 0.8330 0.9123 0.9691"}}, "run_times": ["one route's r²SCAN+rVV10 relaxations and elastic bands in our DFT code, with starts and steps from PET-MAD (95 atoms): 758 s on 8 vCPUs (AMD EPYC).", "a search for paths with PET-MAD, and its r²SCAN+rVV10 saddles in our DFT code, 2 runs (95 atoms): 2,834 to 4,910 s each on 16 vCPUs (AMD EPYC, Intel Xeon).", "r²SCAN+rVV10 single points in our DFT code, with a search for lower electronic states and Bader charges (95 atoms): 735 s on 8 vCPUs (AMD EPYC).", "the phases, bands and saddle relaxed again in r²SCAN, in our DFT code, with steps from PET-MAD (95 atoms): 919 s on 8 vCPUs (Intel Xeon).", "r²SCAN single points in our DFT code, with a search for lower electronic states (95 atoms): 159 s on 8 vCPUs (AMD EPYC).", "the phases, bands and saddle relaxed again in PBEsol, in our DFT code, with steps from PET-MAD (95 atoms): 1,032 s on 8 vCPUs (Intel Xeon).", "PBEsol single points in our DFT code, with a search for lower electronic states (95 atoms): 881 s on 8 vCPUs (Intel Xeon).", "the phases, bands and saddle relaxed again in LDA, in our DFT code, with steps from PET-MAD (95 atoms): 444 s on 8 vCPUs (Intel Xeon).", "LDA single points in our DFT code, with a search for lower electronic states (95 atoms): 302 s on 8 vCPUs (AMD EPYC).", "HSE06 single points in our DFT code, with a search for lower electronic states (95 atoms): 130 s on one H100.", "r²SCAN+rVV10 single points in our DFT code, with a search for lower electronic states and Berry phases (95 atoms): 647 s on 8 vCPUs (Intel Xeon).", "r²SCAN single points in our DFT code, with a search for lower electronic states and Berry phases (95 atoms): 308 s on 8 vCPUs (Intel Xeon).", "PBEsol single points in our DFT code, with a search for lower electronic states and Berry phases (95 atoms): 205 s on 8 vCPUs (Intel Xeon).", "LDA single points in our DFT code, with a search for lower electronic states and Berry phases (95 atoms): 151 s on 8 vCPUs (AMD EPYC)."]}